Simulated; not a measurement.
{"material": "amorphous Si₅₇Al₄₃ oxynitride with 10% N", "nominal_atomic_percent": {"Al": 15.93, "N": 6.3, "O": 56.67, "Si": 21.11}, "how_its_cells_were_made": "The learned potential PET-MAD-S 1.6 cooled 6 melts of about 101 atoms (starting temperature 3900 to 4200 K) at 86 to 93 K/ps, with its pressure corrected to DFT's, to 45% of their starting temperature, and then to 300 K in a few ps. VASP, in r²SCAN+rVV10 without spin, then relaxed each glass's atoms and volume at 0 K. Springs kept the hot anions from pairing. So fast a quench leaves more disorder than a real glass has, and the composition may really crystallise or unmix.", "cell": "Number 6 of 6. One cell's values scatter about the glass's.", "atoms_in_the_cell": {"Al": 16, "N": 6, "O": 57, "Si": 21}, "structure": {"method": "A learned potential's quench, last relaxed in r²SCAN+rVV10 by our DFT code.", "cubic_cell_side_angstrom": 10.685, "positions_angstrom": {"Al": [[8.25, 3.54, 0.97], [7.69, 4.45, 8.34], [10.08, 4.52, 9.72], [4.73, 7.5, 2.05], [2.0, 7.13, 7.17], [2.24, 1.45, 5.46], [1.19, 10.34, 0.12], [2.09, 4.07, 4.84], [1.91, 3.78, 7.8], [6.18, 1.54, 1.44], [4.03, 5.08, 8.68], [4.48, 0.06, 6.43], [1.38, 1.34, 2.94], [7.53, 6.74, 1.38], [0.22, 1.59, 9.29], [2.59, 9.3, 4.08]], "N": [[0.38, 7.53, 6.2], [6.3, 3.51, 1.35], [1.55, 0.37, 9.21], [3.46, 9.12, 2.35], [1.45, 7.94, 3.51], [4.02, 4.51, 10.48]], "O": [[8.34, 7.13, 10.6], [10.38, 1.42, 2.73], [4.87, 6.44, 8.09], [6.07, 4.27, 9.08], [8.39, 3.82, 9.9], [0.67, 3.38, 9.04], [4.02, 9.37, 5.16], [6.05, 3.18, 6.11], [4.27, 10.31, 0.15], [0.22, 10.06, 7.06], [5.57, 8.05, 0.56], [3.24, 7.08, 5.95], [3.05, 6.65, 1.44], [1.23, 5.51, 4.81], [7.24, 7.44, 8.29], [4.64, 1.14, 2.24], [2.27, 5.51, 8.07], [6.19, 10.35, 6.25], [1.57, 2.96, 6.3], [4.71, 7.22, 3.75], [9.15, 5.65, 8.56], [10.08, 3.27, 0.77], [6.54, 10.3, 1.48], [8.29, 3.46, 6.96], [2.02, 2.59, 3.92], [8.35, 5.19, 2.06], [8.07, 1.75, 1.42], [9.07, 10.03, 1.88], [7.45, 10.25, 3.96], [7.5, 8.01, 2.54], [8.38, 1.03, 5.89], [2.2, 8.58, 8.12], [9.68, 8.26, 8.44], [7.0, 5.44, 6.74], [0.1, 5.57, 0.28], [7.12, 1.6, 8.21], [5.88, 7.67, 6.0], [1.85, 0.18, 4.19], [9.72, 6.69, 3.92], [10.59, 4.46, 2.93], [1.26, 8.71, 0.74], [8.61, 4.39, 4.71], [6.31, 4.55, 4.08], [5.65, 1.9, 10.3], [9.65, 1.55, 8.18], [8.65, 9.09, 6.07], [5.92, 6.05, 1.8], [10.36, 0.72, 0.18], [3.75, 4.3, 5.3], [4.62, 0.61, 8.11], [1.9, 4.09, 1.42], [4.1, 4.49, 2.54], [6.51, 10.14, 9.59], [3.79, 3.49, 7.74], [2.57, 0.14, 6.68], [2.14, 0.62, 1.45], [4.05, 1.69, 5.63]], "Si": [[5.72, 9.57, 0.18], [6.18, 6.79, 7.29], [4.44, 3.18, 6.19], [3.68, 10.68, 1.63], [8.41, 1.84, 7.27], [3.25, 4.94, 1.23], [4.47, 7.75, 5.22], [10.04, 8.71, 6.88], [5.71, 4.63, 2.6], [7.68, 9.57, 2.55], [0.54, 6.95, 4.61], [9.27, 5.21, 3.49], [5.48, 3.62, 10.46], [8.65, 7.18, 9.04], [0.34, 4.42, 1.39], [2.08, 8.05, 1.94], [9.48, 0.87, 1.56], [7.63, 10.28, 5.59], [7.18, 4.24, 5.53], [5.93, 0.85, 8.94], [1.67, 10.09, 7.84]]}}, "density": {"method": "The volume that VASP's r²SCAN+rVV10 gave after the learned potential's quench.", "known_error": "It was 4% from the measured density (root mean square) in 45 oxide glasses and dense films.", "g_per_cm3": 2.75}, "thermal_conductivity": {"method": "Calculated by the harmonic theory of Allen and Feldman, in r²SCAN+rVV10 without spin, by our plane-wave PAW DFT code. That relaxed the cell's atoms again at its volume, to 0.003 eV/Å, and found its force constants by perturbation theory, at 500 eV and Γ. They were interpolated to 4×4×4 wavevectors, with the long-ranged forces of the Born charges. A mode's diffusivity sums its couplings to the others by the heat flux, and we gave that sum's delta function a Gaussian's standard deviation of 1.6 meV, which is four spacings of the lower half of the modes. The modes have Bose–Einstein statistics, and the structure is frozen at every temperature. Anharmonicity, the long free paths of sound waves, any electrons' heat and a film's interfaces are left out.", "known_error": "It usually reads low, and it failed its check on films. For about 55 bulk oxide glasses at room temperature, it gave a median 0.8 of the measured value, and 0.65 to 1.1 for eight in ten. About a quarter of those were measured as diffusivities, which we multiplied by our own heat capacities. For 19 oxide and nitride films the median was 0.8 too, but that range was 0.5 to 1.6, and it predicted the changes between one laboratory's films no better than assuming none. In–Zn and In–Ga–Zn oxides read 0.45 to 0.75, and no oxide of Hf or Zr could be checked. Other temperatures are nearly unchecked, and the cold values can be much lower still, as Si₃N₄'s was at 100 K.", "at_300_k_w_per_m_k": 1.08, "along_x_y_and_z_at_300_k_w_per_m_k": [1.12, 1.0, 1.11], "by_temperature_w_per_m_k": {"100 K": 0.461, "150 K": 0.69, "200 K": 0.86, "250 K": 0.986, "300 K": 1.08, "400 K": 1.21, "500 K": 1.28, "600 K": 1.33}}, "dielectric_response": {"method": "Perturbation theory in r²SCAN+rVV10 by our DFT code, on a shifted 2×2×2 mesh, with the ions' part from the harmonic modes at Γ. One soft mode can dominate that part in a cell.", "known_error": "These weren't themselves checked against measurements. In 356 oxide cells both constants were a median 2% above those of a method in VASP, whose static constant erred by about 25% against measured oxides. That one was 1.6 to 1.8 times too high for five of nine films with much La or Zr, and only 0.4 to 0.6 of the four highest measured constants, those of Nb₂O₅, SrTa₂O₆, LaLuO₃ and a bismuth borate.", "electronic_dielectric_constant": 2.63, "static_dielectric_constant": 6.13, "mean_born_charges_e": {"Al": 2.73, "N": -2.05, "O": -1.73, "Si": 3.21}}, "run_times": ["r²SCAN+rVV10 relaxation, perturbation theory with a field and Allen–Feldman sums in our DFT code (100 atoms): 375 s on 16 vCPUs (AMD EPYC)."]}